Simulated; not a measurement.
{"formula": "Sr2Pd2Al", "space_group": "Fdd2", "property": "shifts of the vibrations at Γ with pressure", "method": {"name": "harmonic modes at Γ, from force constants by perturbation theory in r²SCAN, in cells with 2% less and more volume, with the shape and atoms relaxed", "program": "The DFT code, with our own scripts for the modes and their slopes", "known_error": "In our only test on a metal, Sb, the slope was nearly twice the measured one, while in 14 insulators without moments, half of 62 measured slopes, all under 10 cm⁻¹ per GPa, were met within 0.4."}, "notes": ["A Grüneisen parameter is −d ln ν/d ln V, and a slope is that times the frequency over the bulk modulus, both at zero pressure and 0 K.", "In our tests, two codes' Grüneisen parameters differed by up to 0.15 for lines above 170 cm⁻¹, and mostly by up to 0.4 for those from 90 to 150, and none under 90 was compared. For a line near 90 cm⁻¹ that pressure softens fast, they were −5.9 and −4.4.", "In our tests on 20 non-magnetic metals in r²SCAN, 1.5 times the k-points along each axis changed the highest line's Grüneisen parameter by 3% or less in 18, and by 10 and 14% in the other two.", "The k-points can move a metal's low modes far: in our tests a denser mesh raised one by half in one metal, and made a large imaginary one real in another."], "caution": "Some of these results are doubtful; see the notes after them.", "values": {"highest_mode_slope_cm-1_per_GPa": 6.8, "highest_mode_gruneisen_parameter": 1.18, "least_gruneisen_parameter_of_modes_from_50_cm-1": 0.8, "modes": [{"frequency_cm-1": 67, "symmetry": "A2", "allowed_in": "Raman", "gruneisen_parameter": 1.8, "slope_cm-1_per_GPa": 2.3, "kinetic_energy_and_motion": "Pd 55%, Sr 44%"}, {"frequency_cm-1": 68, "symmetry": "B1", "allowed_in": "Raman and infrared", "gruneisen_parameter": 1.1, "slope_cm-1_per_GPa": 1.3, "kinetic_energy_and_motion": "Pd 93%"}, {"frequency_cm-1": 72, "symmetry": "A1", "allowed_in": "Raman and infrared", "gruneisen_parameter": 0.8, "slope_cm-1_per_GPa": 1.1, "kinetic_energy_and_motion": "Pd 97%"}, {"frequency_cm-1": 74, "symmetry": "B2", "allowed_in": "Raman and infrared", "gruneisen_parameter": 3.6, "slope_cm-1_per_GPa": 5.0, "kinetic_energy_and_motion": "Pd 69%, Sr 21%"}, {"frequency_cm-1": 89, "symmetry": "B2", "allowed_in": "Raman and infrared", "gruneisen_parameter": 1.7, "slope_cm-1_per_GPa": 2.8, "kinetic_energy_and_motion": "Pd 51%, Sr 48%"}, {"frequency_cm-1": 89, "symmetry": "A1", "allowed_in": "Raman and infrared", "gruneisen_parameter": 1.7, "slope_cm-1_per_GPa": 2.9, "kinetic_energy_and_motion": "Sr 82%, Pd 18%"}, {"frequency_cm-1": 90, "symmetry": "B1", "allowed_in": "Raman and infrared", "gruneisen_parameter": 1.0, "slope_cm-1_per_GPa": 1.7, "kinetic_energy_and_motion": "Sr 57%, Pd 43%"}, {"frequency_cm-1": 92, "symmetry": "A2", "allowed_in": "Raman", "gruneisen_parameter": 1.8, "slope_cm-1_per_GPa": 3.0, "kinetic_energy_and_motion": "Sr 71%, Pd 23%"}, {"frequency_cm-1": 94, "symmetry": "A2", "allowed_in": "Raman", "gruneisen_parameter": 0.8, "slope_cm-1_per_GPa": 1.4, "kinetic_energy_and_motion": "Pd 85%"}, {"frequency_cm-1": 97, "symmetry": "B2", "allowed_in": "Raman and infrared", "gruneisen_parameter": 0.9, "slope_cm-1_per_GPa": 1.6, "kinetic_energy_and_motion": "Sr 72%, Pd 26%"}, {"frequency_cm-1": 102, "symmetry": "B1", "allowed_in": "Raman and infrared", "gruneisen_parameter": 0.9, "slope_cm-1_per_GPa": 1.8, "kinetic_energy_and_motion": "Pd 86%"}, {"frequency_cm-1": 103, "symmetry": "B2", "allowed_in": "Raman and infrared", "gruneisen_parameter": 1.6, "slope_cm-1_per_GPa": 3.2, "kinetic_energy_and_motion": "Pd 70%, Sr 29%"}, {"frequency_cm-1": 106, "symmetry": "A2", "allowed_in": "Raman", "gruneisen_parameter": 2.0, "slope_cm-1_per_GPa": 3.9, "kinetic_energy_and_motion": "Sr 72%, Pd 28%"}, {"frequency_cm-1": 108, "symmetry": "A1", "allowed_in": "Raman and infrared", "gruneisen_parameter": 1.3, "slope_cm-1_per_GPa": 2.6, "kinetic_energy_and_motion": "Pd 81%"}, {"frequency_cm-1": 110, "symmetry": "A1", "allowed_in": "Raman and infrared", "gruneisen_parameter": 1.4, "slope_cm-1_per_GPa": 2.9, "kinetic_energy_and_motion": "Sr 87%"}, {"frequency_cm-1": 116, "symmetry": "B1", "allowed_in": "Raman and infrared", "gruneisen_parameter": 1.5, "slope_cm-1_per_GPa": 3.2, "kinetic_energy_and_motion": "Sr 96%"}, {"frequency_cm-1": 124, "symmetry": "A1", "allowed_in": "Raman and infrared", "gruneisen_parameter": 1.7, "slope_cm-1_per_GPa": 4.0, "kinetic_energy_and_motion": "Sr 67%, Pd 33%"}, {"frequency_cm-1": 129, "symmetry": "A2", "allowed_in": "Raman", "gruneisen_parameter": 1.7, "slope_cm-1_per_GPa": 4.2, "kinetic_energy_and_motion": "Pd 94%"}, {"frequency_cm-1": 130, "symmetry": "B1", "allowed_in": "Raman and infrared", "gruneisen_parameter": 1.6, "slope_cm-1_per_GPa": 3.8, "kinetic_energy_and_motion": "Sr 89%"}, {"frequency_cm-1": 131, "symmetry": "B2", "allowed_in": "Raman and infrared", "gruneisen_parameter": 1.8, "slope_cm-1_per_GPa": 4.3, "kinetic_energy_and_motion": "Sr 84%, Pd 16%"}, {"frequency_cm-1": 134, "symmetry": "A2", "allowed_in": "Raman", "gruneisen_parameter": 1.5, "slope_cm-1_per_GPa": 3.8, "kinetic_energy_and_motion": "Sr 89%"}, {"frequency_cm-1": 192, "symmetry": "A2", "allowed_in": "Raman", "gruneisen_parameter": 1.41, "slope_cm-1_per_GPa": 5.0, "kinetic_energy_and_motion": "Al 87%"}, {"frequency_cm-1": 198, "symmetry": "A1", "allowed_in": "Raman and infrared", "gruneisen_parameter": 1.2, "slope_cm-1_per_GPa": 4.4, "kinetic_energy_and_motion": "Al 86%"}, {"frequency_cm-1": 225, "symmetry": "B1", "allowed_in": "Raman and infrared", "gruneisen_parameter": 1.2, "slope_cm-1_per_GPa": 5.1, "kinetic_energy_and_motion": "Al 85%"}, {"frequency_cm-1": 234, "symmetry": "B2", "allowed_in": "Raman and infrared", "gruneisen_parameter": 1.06, "slope_cm-1_per_GPa": 4.6, "kinetic_energy_and_motion": "Al 94%"}, {"frequency_cm-1": 289, "symmetry": "B2", "allowed_in": "Raman and infrared", "gruneisen_parameter": 1.54, "slope_cm-1_per_GPa": 8.3, "kinetic_energy_and_motion": "Al 85%"}, {"frequency_cm-1": 309, "symmetry": "B1", "allowed_in": "Raman and infrared", "gruneisen_parameter": 1.18, "slope_cm-1_per_GPa": 6.8, "kinetic_energy_and_motion": "Al 98%"}], "bulk_modulus_GPa": 54, "percent_change_of_axes_for_1_percent_of_volume": {"a": 0.38, "b": 0.22, "c": 0.4}}, "structure": {"cell": {"a": 10.397, "b": 15.699, "c": 6.044}, "sites": [["Sr", "16b", 0.082, 0.2008, 0], ["Pd", "16b", 0.0899, 0.1284, 0.4914], ["Al", "8a", 0, 0, 0.2781]], "relaxed_in": "r²SCAN", "starting_structure": "a measured one from the Crystallography Open Database"}, "ground_state": {"method": "r²SCAN", "program": "dft", "energy_above_hull_meV_per_atom": 0, "magnetic_order": "none"}, "notes_on_the_results": {"notes": ["If it's really a metal, free electrons largely hide the infrared lines.", "A separate calculation of its harmonic spectrum, by frozen waves, found no imaginary mode at its own wavevectors."]}, "run_times": {"this_property": ["r²SCAN relaxation in a fixed cell, 6 runs (10 atoms, 384 k-points): from 20 s (2 steps) to 47 s (3 steps) on 16 vCPUs, summing to 3.5 min.", "r²SCAN DFPT Γ-point phonons with their ground state, 3 runs (10 atoms, 384 k-points): 15 to 42 min each on 16 vCPUs, summing to 92 min.", "Together these used 25 vCPU-hours."]}}